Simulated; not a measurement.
{"formula": "CeO2", "space_group": "Fm-3m", "property": "relaxed structure and ground state", "method": {"name": "r²SCAN", "program": "VASP 6.6.1", "in_general": "The crystal is relaxed with density functional theory in VASP, a plane-wave PAW code, using r²SCAN, a meta-GGA functional, with spin. DFT starts from a learned potential's guess (PET-MAD or PET-OMat) where that lies near the starting structure, and from the starting structure too where the guess goes far. A few collinear magnetic orders are tried wherever a moment survives, and the relaxation keeps the starting symmetry unless such an order lowers it. All this is at 0 K, for perfectly ordered crystals, without zero-point energy, spin–orbit coupling, a Hubbard U or long-range dispersion forces. VASP gives the energies, forces and stresses, and our own optimiser moves the atoms and the cell, with the stress corrected for the finite cutoff."}, "structure": {"cell": {"a": 5.441}, "sites": [["Ce", "4a", 0, 0, 0], ["O", "8c", 0.25, 0.25, 0.25]], "relaxed_in": "r²SCAN", "starting_structure": "a measured one from the Crystallography Open Database", "before_relaxation": {"space_group": "Fm-3m", "cell": {"a": 5.41}, "sites": [["Ce", "4a", 0, 0, 0], ["O", "8c", 0.25, 0.25, 0.25]]}}, "values": {"volume_Å3_per_atom": 13.42, "density_g_per_cm3": 7.1, "formation_energy_eV_per_atom": -3.721, "cohesive_energy_eV_per_atom": 6.92, "band_gap_eV": 2.15, "least_direct_gap_eV": 2.25, "magnetic_order": "none"}, "measured": ["Measured at 295 K: a = 5.410 Å (Artini et al., Inorganic Chemistry, 2015; COD 4343161). The relaxed volume is 1.7% larger."], "notes_on_the_results": {"notes": ["Relaxed CeO₂: space group Fm-3m, 3 atoms in the primitive cell, 13.42 Å³ per atom, 7.10 g/cm³", "Neighbours: Ce has 8 O at 2.36 Å [CeO₈ cube]. O has 4 Ce at 2.36 Å. The shortest Ce–Ce distance is 3.85 Å.", "Formation energy: −3.721 eV per atom, from fcc Ce (space group Fm-3m) and O₂ molecules.", "Cohesive energy: 6.92 eV per atom, from free atoms. The elements' own are Ce 4.00, O 2.81. These all leave out spin–orbit coupling, which usually lowers a free atom's energy more than a bound one's, and so would probably lower the crystal's cohesive energy.", "Magnetism: no moments survive from a start with parallel spins.", "Band gap (r²SCAN): 2.15 eV, indirect, from a point near k = (0.53, 0.53, 0) to L. The least direct gap is 2.25 eV, at a point near k = (0.56, 0.56, 0). Here k is in the reciprocal axes of the conventional cell."]}, "run_times": {"this_calculation": ["VASP, r²SCAN single point, 2 runs (3 atoms): 46 s (5×5×5 k-mesh, spin-polarised, light settings) and 47 s (8×8×8 k-mesh) on 4 vCPUs (AMD EPYC).", "The learned potential PET-OMat, finite-difference Hessian to precondition DFT's relaxation (3 atoms): 11 s on 4 vCPUs (AMD EPYC).", "VASP, r²SCAN relaxation (3 atoms, 5×5×5 k-mesh, 2 steps): 46 s on 4 vCPUs (AMD EPYC).", "VASP, r²SCAN single point with band energies (3 atoms, 6×6×6 k-mesh, bands at 91 k-points): 53 s on 4 vCPUs (AMD EPYC).", "Together these used 14 vCPU-minutes."]}}